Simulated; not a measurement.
{"formula": "BaYCuTe2Se", "space_group": "Cmcm", "property": "point defect", "of": {"defect": "Ba vacancy"}, "method": {"name": "r²SCAN+rVV10 supercell at one k-point, searched from several starting structures in PBEsol, corrected for its size, and set against HSE06's band edges", "program": "VASP 6.6.1, with our DFT code for the band edges and the permittivity, and pydefect 0.10.1 for the correction"}, "notes": ["Charges from +2 to −2 were calculated, in a supercell of 48 atoms whose images lie 9.8 Å apart. There, at one mean-value k-point, away from Γ, VASP relaxed 18 defect structures with PBEsol, and then, with r²SCAN+rVV10, the best at each charge that the defect held. A relaxation stops, often at its first step in the second functional, once it is predicted to gain under 4 meV more in the first or 8 meV in the second, and that gain is counted. One that runs out of steps may have up to 50 meV left. The size correction (after Kumagai and Oba) uses a static permittivity of 13.5 to 15.3 by axis.", "At a charge of 0 or above, the vacancy's holes can bond the anions around it in many ways. So further starting structures brought those anions together, or moved one towards the empty site. The most promising new structures, if any, were also relaxed in r²SCAN+rVV10, and count where it finds them clearly lower. A still lower one isn't ruled out.", "The remaining notes are on the crystal's structure and ground state.", "r²SCAN+rVV10 puts Cu's and Ag's filled d levels too high, so such a compound's gap is typically 0.6 to 1.1 eV too narrow, and can close.", "With spin–orbit coupling a gap in r²SCAN+rVV10 is usually too narrow, so it needn't be nearer the real one than the gap without."], "caution": "Some of these results are doubtful; see the notes after them.", "values": {"host_band_gap_eV": 1.27, "stable_charges": [0, -1, -2], "transition_levels": [{"charges": "0/-1", "above_valence_band_eV": 0.03, "below_conduction_band_eV": 1.24, "kind": "shallow acceptor"}, {"charges": "-1/-2", "above_valence_band_eV": 0.12, "below_conduction_band_eV": 1.15, "kind": "shallow acceptor"}], "formation_energy_with_fermi_level_at_valence_band_top_eV": {"0": 1.98, "-1": 2.01, "-2": 2.13}, "formation_energy_with_fermi_level_in_mid_gap_eV": 0.86, "growth_for_these_energies": {"favours_the_defect": "most", "chemical_potentials_from_elements_at_0_K_eV": {"Ba": -4.27}, "in_equilibrium_with": ["solid BaYCuTe₃ from the Materials Project", "solid BaTe₃ from the Materials Project", "solid Cu₅Te₄ from our own calculations", "solid BaY₂Se₄ from the Materials Project"]}, "opposite_growth": {"chemical_potentials_from_elements_at_0_K_eV": {"Ba": -3.9}, "in_equilibrium_with": ["elemental Cu", "solid BaYCuTe₃ from the Materials Project", "solid BaY₂Se₄ from the Materials Project", "solid BaTe from the Materials Project"], "adds_to_formation_energy_eV": 0.36}}, "structure": {"cell": {"a": 4.327, "b": 14.663, "c": 10.849}, "sites": [["Ba", "4c", 0, 0.2693, 0.25], ["Y", "4a", 0, 0, 0], ["Cu", "4c", 0, 0.5293, 0.25], ["Te", "8f", 0, 0.3595, 0.5609], ["Se", "4c", 0, 0.9383, 0.25]], "relaxed_in": "r²SCAN+rVV10", "starting_structure": "a calculated one from the Open Quantum Materials Database"}, "ground_state": {"method": "r²SCAN+rVV10", "program": "our DFT code", "energy_above_hull_meV_per_atom": 0, "magnetic_order": "none"}, "notes_on_the_results": {"notes": ["Aligned by the mean electrostatic potential, HSE06's valence-band top lies 0.40 eV below r²SCAN+rVV10's, and its conduction-band bottom 0.06 eV above r²SCAN+rVV10's, whose gap is 0.80 eV with the supercell's settings. These values leave out spin–orbit coupling, which narrows the ground state's gap by 0.14 eV. Unless it is said below, a deep level stays put while those edges move, so its depth changes by that edge's shift.", "The level (0/−1) is shallow: no deeper state of its hole was found by a search that began in PBEsol, and a hydrogen-like model with a calculated band mass of 0.46 free-electron masses binds it by roughly 0.03 eV. The level (−1/−2) is shallow: no deeper state of its hole was found by a search that began in PBEsol, and a hydrogen-like model with a calculated band mass of 0.46 free-electron masses binds it by roughly 0.12 eV.", "At a charge of −2, its 2 nearest Se (at first 3.29 Å away) move by under 0.05 Å on average, its 6 nearest Te (at first 3.53 to 3.62 Å away) move by under 0.05 Å on average, and its nearest Cu (at first 3.81 Å away) moves about 0.05 Å outwards.", "With the Fermi level at the valence-band top, the formation energy is 2.78 eV at a charge of +2. By these runs that charge is never stable, and in a larger cell the defect may not keep it.", "With the Fermi level less than 0.20 eV below the conduction-band bottom its energy is below zero, so it would form until it had pushed the Fermi level back."], "on_the_method": {"known_error": "This sort of defect wasn't checked systematically, but donors' levels deeper than 0.1 eV were 0.4 eV from measured ones on average, and anion vacancies' 0.6 eV; formation energies were 0.5 eV off for Schottky and Frenkel pairs, nearly all in halides, and a like calculation of neutral oxygen vacancies was 0.8 eV off."}}, "run_times": {"this_property": ["Our DFT code, r²SCAN single point, 2 runs (12 atoms): 13 s (48 k-points) and 18 s (120 k-points) on 4 vCPUs (AMD EPYC).", "Our DFT code, r²SCAN single point with band energies (12 atoms, 80 k-points, bands at 71 k-points): 13 s on 16 vCPUs (AMD EPYC).", "Our DFT code, r²SCAN single point with band energies (12 atoms, 80 k-points, bands at 15 k-points): 19 s on 4 vCPUs (AMD EPYC).", "Our DFT code, HSE06 single point with band energies (12 atoms, 60 k-points, bands at 2 k-points): 3.5 min on 16 vCPUs (Intel Xeon).", "Our DFT code, HSE06 single point (12 atoms, 60 k-points): 2.0 min on 16 vCPUs (Intel Xeon).", "Our DFT code, r²SCAN single point with band energies (12 atoms, 81 k-points, bands at 4 k-points): 17 s on 4 vCPUs (Intel Xeon).", "Our DFT code, r²SCAN DFPT Γ-point phonons, permittivity and Born charges with their ground state (12 atoms, 80 k-points, 240-point k-mesh for the density and further k-points of its own for the field's response): 2.9 min on 16 vCPUs (Intel Xeon).", "pydefect, finite-size charge corrections, 10 runs: 2 to 4 s each on 4 vCPUs (AMD EPYC), summing to 28 s.", "Its runs, timed or not, include those on the perfect crystal, and any on an element, but not those behind its hull of competing phases."]}}